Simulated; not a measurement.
{"formula": "Ca3RhPd", "space_group": "Fmmm", "property": "Bader charges", "method": {"name": "r²SCAN, with Bader's analysis of the density", "program": "our DFT code", "known_error": "In our tests on over 100 crystals, our DFT code's and VASP's mean charges of an element differed by 0.01 e in the median, and by about 0.3 e at most, in perchlorates, where our DFT code's match a calculation with all the electrons."}, "notes": ["A Bader charge is not an oxidation state: in a salt it's usually smaller, and in an alloy it also counts how the atoms share the space.", "Our own script averages the atoms' charges, and gives any maximum of the density on a bond between two like atoms of a non-metal or metalloid to those atoms.", "Electrons between the atoms, as in an electride, count as an atom's unless the density has a maximum there."], "values": {"mean_charges_e": {"Ca": 1.24, "Rh": -2.03, "Pd": -1.71}, "mean_basin_volumes_Å3": {"Ca": 15.5, "Rh": 36.1, "Pd": 38.0}}, "structure": {"cell": {"a": 6.29, "b": 9.733, "c": 15.748}, "sites": [["Ca", "8i", 0, 0, 0.188], ["Ca", "16m", 0, 0.1812, 0.3956], ["Rh", "8f", 0.25, 0.25, 0.25], ["Pd", "8g", 0.2091, 0, 0]], "relaxed_in": "r²SCAN", "starting_structure": "a calculated one from the Alexandria database"}, "ground_state": {"method": "r²SCAN", "program": "our DFT code", "energy_above_hull_meV_per_atom": 50, "magnetic_order": "none"}, "run_times": {"this_property": ["Our DFT code, r²SCAN single point with Bader charges (10 atoms, 384 k-points): 41 s on 4 vCPUs (AMD EPYC)."]}}